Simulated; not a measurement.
{"step": "Al(N(CH3)2)2(Me-amd)* → Al(N(CH3)2)2* + Me-amd*", "abbreviations": {"Me-amd": "N,N'-dimethylacetamidinate, C4H9N2"}, "face": "η₂-CuAl(001)", "about": "Part of a network of reactions for the thermal atomic layer deposition of CuAl on itself. The slab was cut from the crystal at rev-vdW-DF2's lattice (a = 12.064, b = 4.085, c = 6.914 Å), and is 11.3 Å thick, with its lowest 70% of atoms held and Al and Cu outermost. That cell is monoclinic, with β = 124.9°. In rev-vdW-DF2 it had the lowest surface energy of 43 endings of 6 low-index faces that aren't polar, each in its smallest cell, at chemical potentials midway between those of the film's equilibria with its two neighbouring solids. In rev-vdW-DF2's tests of this slab with Cl, CO and an adatom, a finer k-mesh than the energies' moved an energy of adsorption by up to 0.02 eV (1.6%), a wider cell (where the site was the same) by 0.01 eV (1.1%), and more held layers by 0.05 eV (3.6%), where the percentages are of those energies' mean size. The film is taken to be this form of the crystal, though it may grow in another, or be amorphous.", "method": "Plane-wave PAW DFT in our DFT code. rev-vdW-DF2 made the structures and vibrations, from starts that learned potentials proposed, and r²SCAN+rVV10, optB88-vdW and RPBE are single points on those structures. optB88-vdW is close kin to rev-vdW-DF2, so their agreement shows little, and RPBE has no dispersion, so it binds large fragments too weakly. A star marks what is adsorbed. Each fragment is alone in its cell on a clean face, where a film that grows is crowded and rough. Energies are electronic, with no zero-point energy unless they say so. The slab is Al72Cu66, with its lowest 96 atoms held, in a cell of 1.48 nm² by 30 Å, with a dipole correction. Its k-mesh is 2×2 shifted for structures and 3×3 shifted for energies, which are extrapolated from a Gaussian smearing of 0.2 eV. Each energy had a search for lower electronic states. rev-vdW-DF2's also tested for a magnet, and the other methods have spin only where it found one. Wavenumbers are with the slab held still, so by the reduced mass the stretch of a bond to one of its atoms is too low, by up to about half where that atom is much the lighter. Reactants and products are each at their lowest found, and apart, from runs that aren't among those timed here. Free molecules and solids were relaxed in rev-vdW-DF2 too, in cells and meshes of their own, and each method has one cutoff for them and the slab. Atoms count as bonded within 1.22 times the sum of their covalent radii plus 0.1 Å, and hollows of different stacking aren't told apart.", "search": "The learned potential PET-MAD began 32 scans, and refined the lowest, which it also tried at 24 other places. Another learned potential climbed from 32 copies of the lowest tops. DFT tried 4 of the lowest paths, and a lower one may exist. Moves between sites and conformers are taken to be faster than the step. One calculator jumped between all these structures, which is the likely cause of any warning on its trajectory's energy.", "known_errors": ["Against 15 barriers of small molecules on Ru, Rh, Ir and NiAl, derived from measurements (three are those of functionals that match molecular beams, one of them RPBE), the mean absolute error was 0.41 eV (46% of the mean size) in rev-vdW-DF2, 0.50 (55%) in r²SCAN+rVV10, 0.35 (39%) in optB88-vdW and 0.16 (18%) in RPBE. On average rev-vdW-DF2 put the 7 from the gas 0.56 eV (77%) too low, the 5 splittings on the surface 0.29 eV (31%) too low and the 3 recombinations 0.28 eV (22%) too high. In rev-vdW-DF2, 29 differences between them of over 0.2 eV (0.87 on average) were 58% off, and 86% had the right sign. So rev-vdW-DF2 missed our pass mark (0.2 eV and 25%, with differences under 50% off and 85% right in sign). RPBE met it. Trends between faces are barely tested. No measured case had a halogen, a precursor or a large ligand, or was on Mo or a silicide.", "In all 26 whole reactions that were checked against tabulated enthalpies (of metal halides, carbonyls and RuO₄), all four methods put the way from the gaseous precursor to the film too far uphill, by a mean 1.6 to 1.9 eV a molecule (47% to 57% of the mean size). Their spread doesn't show this error, and how it's shared among the steps is unknown.", "A random 162 steps were searched again on PET-MAD alone, about three times as hard and from another seed. In rev-vdW-DF2 its top was over 0.1 eV lower (about 14% of a typical barrier) in 24, and that much higher in 11. Only 10 of the lower ones were converged saddles that lead to the products, and those were at most 0.5 eV lower.", "As a test of the program alone, VASP made r²SCAN+rVV10 single points on the same structures for 1099 steps of smaller fragments without spin. Its barriers differed from our DFT code's by a mean 0.004 eV (0.6% of their mean size), and by at most 0.03."], "outcome": "The top is a saddle that was converged on DFT's forces, with a negative curvature along its mode. DFT relaxations from its two sides gave the structures before and after it. Those could stop at 0.05 eV/Å, so either may be a shelf and no true minimum.", "top_above_the_reactants_eV": {"rev-vdW-DF2": 0.87, "r²SCAN+rVV10": 0.99, "optB88-vdW": 0.85, "RPBE": 0.79, "range": "0.20 eV, 23% of their mean size (0.14 eV without RPBE)"}, "top_above_the_free_molecule_eV": {"rev-vdW-DF2": -2.18, "r²SCAN+rVV10": -2.37, "optB88-vdW": -2.34, "RPBE": -0.09, "range": "2.28 eV, 131% of their mean size (0.19 eV without RPBE)", "signs": "agree"}, "reaction_energy_eV": {"rev-vdW-DF2": -0.64, "r²SCAN+rVV10": -0.58, "optB88-vdW": -0.64, "RPBE": -0.73, "range": "0.15 eV, 23% of their mean size (0.06 eV without RPBE)", "signs": "agree"}, "rates": {"about": "By transition-state theory, at kT/h over the highest in free energy of the top and the two sides, with no tunnelling, diffusion or count of equivalent paths. Where two fragments meet, a constant is per site, and is to be multiplied by both coverages. The adsorbate's atoms vibrate harmonically on a rigid slab, with imaginary modes and those under 50 cm⁻¹ raised to that, which understates the entropy of what is loosely bound.", "°C": [200, 300, 400], "forward": {"rev-vdW-DF2_zero_point_change_to_the_top_eV": -0.06, "rev-vdW-DF2_prefactor_over_the_top_at_300_°C_per_s": "1.1e+14", "log10_rate_constant_per_s": {"rev-vdW-DF2": [5.4, 7.0, 8.1], "r²SCAN+rVV10": [4.1, 5.9, 7.1], "optB88-vdW": [5.6, 7.1, 8.2], "RPBE": [6.2, 7.7, 8.7], "range": [2.1, 1.8, 1.6], "range_without_RPBE": [1.5, 1.2, 1.1]}}, "backward": {"rev-vdW-DF2_zero_point_change_to_the_top_eV": -0.05, "rev-vdW-DF2_prefactor_over_the_top_at_300_°C_per_s": "4.7e+13", "log10_rate_constant_per_s": {"rev-vdW-DF2": [-1.9, 0.9, 2.8], "r²SCAN+rVV10": [-2.6, 0.3, 2.3], "optB88-vdW": [-1.7, 1.0, 2.9], "RPBE": [-2.0, 0.8, 2.7], "range": [0.9, 0.7, 0.6], "range_without_RPBE": [0.9, 0.7, 0.6]}}, "from_the_gas": {"about": "Of an ideal gas that is trapped at every collision, and then either leaves or takes this step, on 15 sites a nm².", "collisions_per_site_and_s_at_10_Pa": [5700.0, 5200.0, 4800.0], "log10_chance_per_collision": {"rev-vdW-DF2": [0.0, 0.0, 0.0], "r²SCAN+rVV10": [0.0, 0.0, 0.0], "optB88-vdW": [0.0, 0.0, 0.0], "RPBE": [-8.4, -8.4, -8.4], "range": [8.4, 8.4, 8.4], "range_without_RPBE": [0.0, 0.0, 0.0]}}}, "in_rev-vdW-DF2": {"apart": {"Al(N(CH3)2)2(Me-amd)*": "Al to 2 Al and 1 Cu; N to 1 Al (×3)", "Al(N(CH3)2)2*": "Al to 3 Al and 2 Cu; N to 1 Al (×2)", "Me-amd*": "N to 1 Al (×2)"}, "along_the_path": {"before": {"eV_against_the_top_on_the_structures_mesh": -0.07, "parting_Al1–N30_Å": 2.13, "bonded": "Al to 2 Al and 1 Cu; N to 1 Al (×3)"}, "top": {"eV_against_the_top_on_the_structures_mesh": 0.0, "parting_Al1–N30_Å": 2.69, "bonded": "Al to 2 Al and 1 Cu; N to 1 Al (×3)"}, "after": {"eV_against_the_top_on_the_structures_mesh": -0.04, "parting_Al1–N30_Å": 3.37, "bonded": "Al to 2 Al and 1 Cu; N to 1 Al (×3)"}}, "at_the_top": {"bonds_to_the_slab_Å": {"Al1–Cu(s)": [2.31], "Al1–Al(s)": [2.78, 3.16], "N6–Al(s)": [2.04], "N24–Al(s)": [1.99], "N30–Al(s)": [2.01]}, "own_bonds_Å": {"Al1–N6": 1.98, "C2–N6": 1.48, "N6–C7": 1.48, "Al1–N15": 1.81, "C11–N15": 1.45, "N15–C16": 1.45, "C20–N24": 1.47, "N24–C25": 1.34, "C25–C26": 1.5, "C25–N30": 1.37, "N30–C31": 1.47}, "bader_charge_e": -0.66, "bader_charges_e": {"Al1": 2.04, "C2": 0.3, "N6": -1.49, "C7": 0.29, "C11": 0.36, "N15": -1.4, "C16": 0.35, "C20": 0.31, "N24": -1.33, "C25": 0.96, "C26": 0.02, "N30": -1.35, "C31": 0.31}, "work_function_eV": {"clean": 4.1, "with_it": 3.04}, "d_band_centre_of_the_bonded_atoms_when_clean_eV": -3.42, "largest_move_of_a_slab_atom_Å": 0.32, "wavenumbers_cm-1": "70i 30i 50 60 69 81 92 98 114 125 136 175 176 187 198 203 215 222 229 237 253 258 266 276 295 312 322 351 356 379 439 442 496 509 559 603 629 808 887 950 969 994 1017 1017 1054 1074 1076 1078 1082 1096 1111 1120 1123 1137 1141 1162 1202 1253 1320 1351 1369 1378 1391 1403 1405 1408 1414 1415 1416 1421 1425 1431 1434 1443 1448 1451 1452 1456 1464 1470 1485 2835 2844 2850 2867 2880 2897 2909 2916 2930 2938 2953 2959 2963 2965 2972 2979 2990 2990 2999 3025 3078", "structure_Å": "Al1 0.00 0.00 2.06; C2 -2.49 -1.49 2.56; H3 -2.95 -0.66 2.00; H4 -2.57 -1.25 3.64; H5 -3.07 -2.40 2.36; N6 -1.08 -1.65 2.16; C7 -0.48 -2.76 2.95; H8 -0.60 -2.58 4.03; H9 0.59 -2.86 2.71; H10 -0.98 -3.71 2.70; C11 0.47 -0.13 4.91; H12 1.03 -0.98 5.37; H13 -0.60 -0.41 4.90; H14 0.58 0.72 5.61; N15 0.94 0.19 3.59; C16 2.33 0.61 3.59; H17 3.01 -0.22 3.89; H18 2.65 0.94 2.58; H19 2.51 1.45 4.29; C20 1.50 3.98 2.78; H21 1.88 3.49 3.69; H22 2.35 4.10 2.10; H23 1.13 4.99 3.04; N24 0.47 3.18 2.11; C25 -0.64 2.87 2.78; C26 -0.84 3.35 4.19; H27 -1.48 4.25 4.19; H28 -1.35 2.59 4.80; H29 0.10 3.61 4.68; N30 -1.64 2.13 2.20; C31 -2.91 2.02 2.94; H32 -2.82 1.45 3.88; H33 -3.64 1.49 2.30; H34 -3.34 3.01 3.17; Al(s) 2.02 -0.95 -0.18; Cu(s) 0.12 0.53 -0.19; Al(s) -0.74 -1.89 0.16; Al(s) 0.75 2.92 0.15; Al(s) -1.81 2.02 0.20"}}, "notes": ["Whatever has over nine atoms other than H is in a wider cell than the rest. Each energy is taken against its own cell's clean slab.", "No barrier was sought between the gas and its adsorbed state."], "run_times": ["a search for a fragment's poses with the learned potential PET-MAD (172 atoms): 2,083 s on 16 vCPUs (Intel Xeon).", "a search for a step's saddles with the learned potential PET-MAD (172 atoms): 1,680 s on 16 vCPUs (Intel Xeon).", "rev-vdW-DF2 search for a saddle and its ends in our DFT code, with the learned potential PET-MAD choosing the steps, 2 runs (172 atoms): 553 to 1,600 s each on 16 vCPUs (AMD EPYC).", "rev-vdW-DF2 relaxation of a slab in our DFT code (138 atoms): 83 s on 16 vCPUs (AMD EPYC).", "rev-vdW-DF2 single point on a slab in our DFT code, with a search for lower electronic states, 3 runs (138 to 172 atoms): 58 to 956 s each on 16 vCPUs (AMD EPYC, Intel Xeon).", "r²SCAN+rVV10 single point on a slab in our DFT code, with a search for lower electronic states, 2 runs (138 to 172 atoms): 311 to 490 s each on 16 vCPUs (AMD EPYC).", "optB88-vdW single point on a slab in our DFT code, with a search for lower electronic states, 2 runs (138 to 172 atoms): 120 to 238 s each on 16 vCPUs (AMD EPYC, Intel Xeon).", "RPBE single point on a slab in our DFT code, with a search for lower electronic states, 2 runs (138 to 172 atoms): 100 to 166 s each on 16 vCPUs (AMD EPYC, Intel Xeon).", "searches for saddles and their ends with a learned potential, and not DFT (172 atoms): 39 s on one shared H100.", "rev-vdW-DF2 force constants of an adsorbate by finite differences in our DFT code, 6 runs (172 atoms): 1,056 to 4,005 s each on 16 vCPUs (AMD EPYC, Intel Xeon)."]}